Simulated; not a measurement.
{"formula": "Cr2GaN", "space_group": "P6_3/mmc", "property": "vacancy", "of": {"defect": "Ga vacancy", "charge": 0}, "method": {"name": "r²SCAN supercell, relaxed in a fixed cell", "program": "dft", "known_error": "In 25 pure metals the vacancy's energy was 0.3 eV from the measured one on average and up to 1.1 eV off; no alloy or metallic compound was checked, and of magnetic compounds only two oxides, whose O vacancies were 0.3 and 0.9 eV too high."}, "notes": ["The remaining notes are on the crystal's structure and ground state.", "r²SCAN can give a metal moments that are too large, or that the real one lacks, and can choose the wrong order."], "caution": "The crystal's structure or ground state is in some doubt; see the notes after the results.", "values": {"formation_energy_with_its_atom_put_in_its_element_eV": null, "element_as": null, "change_of_net_moment_muB": null}, "structure": {"cell": {"a": 2.881, "c": 12.941}, "sites": [["Cr", "4f", "1/3", "2/3", 0.5898], ["Ga", "2c", "1/3", "2/3", 0.25], ["N", "2a", 0, 0, 0]], "relaxed_in": "r²SCAN", "starting_structure": "a calculated one from the Materials Project"}, "ground_state": {"method": "r²SCAN", "program": "dft", "energy_above_hull_meV_per_atom": 32, "magnetic_order": "antiferromagnetic"}, "notes_on_the_results": {"notes": ["Its energy isn't settled. The crystal itself has a lower form, into which the defect lets it relax. With the atom put back, the supercell of 96 atoms relaxes to 4 meV per atom under the crystal, or 0.42 eV in all. There N has moved furthest, by 0.06 Å, and to within 0.1 Å the space group is Amm2. In a metal, so small a gain may come from the sampling of k-points. In a supercell of 96 atoms that repeats every 9.7 Å, the calculation gave 1.61 eV for the vacancy, against α-Ga (space group Cmce). The vacancy is set against the supercell relaxed without it, which lies 0.42 eV under the undistorted crystal. The cell's net moment changed by 0.56 μB. A lone vacancy's energy in this crystal may be very different, so nothing here counts as a value. A learned potential (PET-OMat) gave DFT its first guess.", "The remaining notes are on the crystal's structure and ground state.", "In its magnetic order, a distortion strains the crystal by up to 3.0% and shifts atoms by up to 0.06 Å, which is averaged out in the structure that is given."]}, "run_times": {"this_property": ["The learned potential PET-OMat, relaxations of a supercell with a vacancy (95 atoms, 1 defect position): 49 s on 16 vCPUs (AMD EPYC).", "r²SCAN relaxation in a fixed cell, 2 runs (3×3×3 k-mesh, spin-polarised): 3.8 min (96 atoms, 6 steps) and 6.1 min (95 atoms, 10 steps) on 16 vCPUs (AMD EPYC).", "r²SCAN single point, 4 runs (spin-polarised): from 29 s (16 atoms, 864 k-points) to 9.6 min (96 atoms, 144 k-points) on 16 vCPUs (AMD EPYC), summing to 19 min.", "r²SCAN single point (16 atoms, 162 k-points, spin-polarised): 25 s on 4 vCPUs (AMD EPYC).", "Together these used 8.1 vCPU-hours.", "Its runs, timed or not, include those on the perfect crystal, but not any shared ones behind its element's energy."]}}